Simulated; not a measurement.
{"material": "amorphous Si₀.₉Zr₀.₁O₁.₂₂N₀.₅₂ on GaN", "family": "amorphous insulators on GaN and silicon carbide", "design": {"channel": "GaN", "host": "Si", "guest": "Zr", "share": 0.1, "nitrogen": 0.3}, "what": "one periodic stack of amorphous Si₀.₉Zr₀.₁O₁.₂₂N₀.₅₂ and GaN(0001), with two interfaces", "formula": "Ga120Zr5H18N146O62Si41", "method": "Quenched from the melt with the learned potential PET-MAD, and partly relaxed in r²SCAN with the channel's inner planes held. The barriers use this stack's line-up, HSE06 edges for the channel, and dielectric-dependent PBE0 edges for the vibrating glass. The channel is two mirrored halves, whose backs are capped with hydrogen and face each other across a gap.", "check_against_measurements": {"summary": "Barriers for holes were compared with 18 photoemission values from three groups, mostly of simple oxides on GaN. A change of insulator within one group's values was 0.63 eV off, against 1.03 eV for predicting no change, but among the metal oxides alone it was hardly better than predicting no change. Barriers for electrons failed the same check (1.6 eV off, no better than no change), and oxynitrides, the interface's own dipole and the other properties are unchecked.", "properties": {"barrier for holes": {"bar": "missed, with an error in a change of 0.63 eV, where 0.5 was allowed and predicting no change gives 1.03", "least_change_taken_as_resolved": "0.65 eV"}}, "failed": {"barrier for electrons": "an error in a change of 1.63 eV, against a bar of 0.50 and 1.60 for predicting no change"}}, "known_limit": "Against 12 measured cases on GaN and SiC, ten of this method's conduction edges were within about 0.8 eV, as often high as low. MgO's was about 3 eV too low, and that of an oxide of Al and Ti 1.5 eV too high. So a change in the barrier for electrons between insulators was no better than predicting none.", "caveats": ["By our own rule, a cell is partly crystallised if its cations' strongest Bragg peak is over half a perfect crystal's. Glassy ones have 0.15 to 0.4 of it, and some lie between.", "The hybrid's gaps of these glasses can miss those of real films by about 2 eV either way. Silica's is 9.9 eV against a measured 8.9 (Afanas'ev and Stesmans, 2000), and MgO's barriers on GaN are 2.3 eV for holes and 0.1 for electrons, against a measured 1.2 and 2.8 (Supardan and colleagues, 2019)."], "against_photoemission": "This very pair wasn't compared. In the check's SiO₂ on GaN, the barrier for holes is within 0.1 eV of the median of 2 series of measurements (whose values span 1.2 eV). Nitrogen moves the valence edge, and this design may miss by another amount.", "quench_ps": 13.8, "partly_crystallised": false, "strongest_bragg_peak_of_the_cations": 0.293, "barriers_ev": {"electrons": null, "holes": null}, "r2scan_gap_at_one_k_point_ev": 0.087, "largest_force_left_ev_angstrom": 0.053, "structure_from_learned_potential": {"lattice_angstrom": [[9.567, 5.524, 0.0], [-9.567, 5.524, 0.0], [0.0, 0.0, 47.127]], "sites_fractional": [["Ga", 0.9877, 0.4946, 0.5968], ["Ga", 0.1621, 0.8357, 0.596], ["Ga", 0.0025, 0.0042, 0.5901], ["Ga", 0.1569, 0.3334, 0.5969], ["Ga", 0.3275, 0.6628, 0.5895], ["Ga", 0.3285, 0.1676, 0.5973], ["Ga", 0.5002, 0.5063, 0.5943], ["Ga", 0.6715, 0.837, 0.5941], ["Ga", 0.4952, 0.0015, 0.5887], ["Ga", 0.6614, 0.3372, 0.5995], ["Ga", 0.8412, 0.6707, 0.5966], ["Ga", 0.8333, 0.1681, 0.5913], ["N", 0.16, 0.6646, 0.5834], ["N", 0.3306, 0.0027, 0.581], ["N", 0.1707, 0.1767, 0.5814], ["N", 0.3267, 0.4969, 0.5813], ["N", 0.4977, 0.8328, 0.5829], ["N", 0.496, 0.3351, 0.5836], ["N", 0.6724, 0.6715, 0.5819], ["N", 0.832, 0.0025, 0.5791], ["N", 0.6629, 0.1699, 0.583], ["N", 0.8244, 0.4969, 0.582], ["N", 0.0023, 0.8351, 0.5797], ["N", 0.9964, 0.3363, 0.5804], ["Ga", 0.1633, 0.666, 0.5403], ["Ga", 0.3306, 0.0006, 0.5395], ["Ga", 0.1685, 0.1694, 0.5401], ["Ga", 0.332, 0.4973, 0.5396], ["Ga", 0.501, 0.833, 0.5389], ["Ga", 0.4998, 0.333, 0.5413], ["Ga", 0.6689, 0.6671, 0.5404], ["Ga", 0.8335, 0.0003, 0.5386], ["Ga", 0.6678, 0.1699, 0.5398], ["Ga", 0.8316, 0.4995, 0.5409], ["Ga", 0.9996, 0.8322, 0.5393], ["Ga", 0.001, 0.3349, 0.5397], ["N", 0.0, 0.5, 0.5267], ["N", 0.1667, 0.8333, 0.5267], ["N", 0.0, 0.0, 0.5267], ["N", 0.1667, 0.3333, 0.5267], ["N", 0.3333, 0.6667, 0.5267], ["N", 0.3333, 0.1667, 0.5267], ["N", 0.5, 0.5, 0.5267], ["N", 0.6667, 0.8333, 0.5267], ["N", 0.5, 0.0, 0.5267], ["N", 0.6667, 0.3333, 0.5267], ["N", 0.8333, 0.6667, 0.5267], ["N", 0.8333, 0.1667, 0.5267], ["Ga", 0.0, 0.5, 0.4851], ["Ga", 0.1667, 0.8333, 0.4851], ["Ga", 0.0, 0.0, 0.4851], ["Ga", 0.1667, 0.3333, 0.4851], ["Ga", 0.3333, 0.6667, 0.4851], ["Ga", 0.3333, 0.1667, 0.4851], ["Ga", 0.5, 0.5, 0.4851], ["Ga", 0.6667, 0.8333, 0.4851], ["Ga", 0.5, 0.0, 0.4851], ["Ga", 0.6667, 0.3333, 0.4851], ["Ga", 0.8333, 0.6667, 0.4851], ["Ga", 0.8333, 0.1667, 0.4851], ["N", 0.1667, 0.6667, 0.4716], ["N", 0.3333, 1.0, 0.4716], ["N", 0.1667, 0.1667, 0.4716], ["N", 0.3333, 0.5, 0.4716], ["N", 0.5, 0.8333, 0.4716], ["N", 0.5, 0.3333, 0.4716], ["N", 0.6667, 0.6667, 0.4716], ["N", 0.8333, 1.0, 0.4716], ["N", 0.6667, 0.1667, 0.4716], ["N", 0.8333, 0.5, 0.4716], ["N", 0.0, 0.8333, 0.4716], ["N", 1.0, 0.3333, 0.4716], ["Ga", 0.1667, 0.6667, 0.43], ["Ga", 0.3333, 1.0, 0.43], ["Ga", 0.1667, 0.1667, 0.43], ["Ga", 0.3333, 0.5, 0.43], ["Ga", 0.5, 0.8333, 0.43], ["Ga", 0.5, 0.3333, 0.43], ["Ga", 0.6667, 0.6667, 0.43], ["Ga", 0.8333, 1.0, 0.43], ["Ga", 0.6667, 0.1667, 0.43], ["Ga", 0.8333, 0.5, 0.43], ["Ga", 0.0, 0.8333, 0.43], ["Ga", 1.0, 0.3333, 0.43], ["N", 0.0, 0.5, 0.4165], ["N", 0.1667, 0.8333, 0.4165], ["N", 0.0, 0.0, 0.4165], ["N", 0.1667, 0.3333, 0.4165], ["N", 0.3333, 0.6667, 0.4165], ["N", 0.3333, 0.1667, 0.4165], ["N", 0.5, 0.5, 0.4165], ["N", 0.6667, 0.8333, 0.4165], ["N", 0.5, 0.0, 0.4165], ["N", 0.6667, 0.3333, 0.4165], ["N", 0.8333, 0.6667, 0.4165], ["N", 0.8333, 0.1667, 0.4165], ["Ga", 0.0, 0.5, 0.3749], ["Ga", 0.1667, 0.8333, 0.3749], ["Ga", 0.0, 0.0, 0.3749], ["Ga", 0.1667, 0.3333, 0.3749], ["Ga", 0.3333, 0.6667, 0.3749], ["Ga", 0.3333, 0.1667, 0.3749], ["Ga", 0.5, 0.5, 0.3749], ["Ga", 0.6667, 0.8333, 0.3749], ["Ga", 0.5, 0.0, 0.3749], ["Ga", 0.6667, 0.3333, 0.3749], ["Ga", 0.8333, 0.6667, 0.3749], ["Ga", 0.8333, 0.1667, 0.3749], ["N", 0.1667, 0.6667, 0.3613], ["N", 0.3333, 1.0, 0.3613], ["N", 0.1667, 0.1667, 0.3613], ["N", 0.3333, 0.5, 0.3613], ["N", 0.5, 0.8333, 0.3613], ["N", 0.5, 0.3333, 0.3613], ["N", 0.6667, 0.6667, 0.3613], ["N", 0.8333, 1.0, 0.3613], ["N", 0.6667, 0.1667, 0.3613], ["N", 0.8333, 0.5, 0.3613], ["N", 0.0, 0.8333, 0.3613], ["N", 1.0, 0.3333, 0.3613], ["H", 0.3333, 1.0, 0.3397], ["H", 0.1667, 0.1667, 0.3397], ["H", 0.3333, 0.5, 0.3397], ["H", 0.5, 0.8333, 0.3397], ["H", 0.6667, 0.6667, 0.3397], ["H", 0.6667, 0.1667, 0.3397], ["H", 0.8333, 0.5, 0.3397], ["H", 0.0, 0.8333, 0.3397], ["H", 1.0, 0.3333, 0.3397], ["Ga", 0.9975, 0.4996, 0.9983], ["Ga", 0.1686, 0.8371, 0.9989], ["Ga", 0.0062, 0.0039, 0.9998], ["Ga", 0.1752, 0.3441, 0.9999], ["Ga", 0.3278, 0.6456, 0.0001], ["Ga", 0.3357, 0.1604, 0.0055], ["Ga", 0.5044, 0.4962, 0.0015], ["Ga", 0.6683, 0.8248, 0.0019], ["Ga", 0.4935, 0.9849, 0.9995], ["Ga", 0.6712, 0.3255, 0.995], ["Ga", 0.8373, 0.6609, 0.0033], ["Ga", 0.8297, 0.1455, 0.994], ["N", 0.1696, 0.6675, 0.0125], ["N", 0.3363, 0.9956, 0.0151], ["N", 0.1744, 0.1722, 0.0135], ["N", 0.3404, 0.493, 0.0171], ["N", 0.496, 0.8185, 0.0123], ["N", 0.5065, 0.3275, 0.012], ["N", 0.6692, 0.6622, 0.0155], ["N", 0.8329, 0.9924, 0.0135], ["N", 0.6676, 0.1561, 0.0108], ["N", 0.8306, 0.4882, 0.014], ["N", 0.0029, 0.8355, 0.0137], ["N", 0.9958, 0.3248, 0.0097], ["Ga", 0.167, 0.667, 0.0545], ["Ga", 0.3338, 0.9981, 0.0562], ["Ga", 0.1671, 0.1679, 0.0556], ["Ga", 0.3342, 0.4993, 0.0568], ["Ga", 0.4991, 0.8311, 0.0548], ["Ga", 0.5029, 0.3339, 0.055], ["Ga", 0.6668, 0.6665, 0.0562], ["Ga", 0.8333, 0.0003, 0.0549], ["Ga", 0.6678, 0.166, 0.0532], ["Ga", 0.8326, 0.4969, 0.0551], ["Ga", 0.0008, 0.8342, 0.0552], ["Ga", 0.9982, 0.3314, 0.0535], ["N", 0.0, 0.5, 0.0687], ["N", 0.1667, 0.8333, 0.0687], ["N", 0.0, 0.0, 0.0687], ["N", 0.1667, 0.3333, 0.0687], ["N", 0.3333, 0.6667, 0.0687], ["N", 0.3333, 0.1667, 0.0687], ["N", 0.5, 0.5, 0.0687], ["N", 0.6667, 0.8333, 0.0687], ["N", 0.5, 0.0, 0.0687], ["N", 0.6667, 0.3333, 0.0687], ["N", 0.8333, 0.6667, 0.0687], ["N", 0.8333, 0.1667, 0.0687], ["Ga", 0.0, 0.5, 0.1102], ["Ga", 0.1667, 0.8333, 0.1102], ["Ga", 0.0, 0.0, 0.1102], ["Ga", 0.1667, 0.3333, 0.1102], ["Ga", 0.3333, 0.6667, 0.1102], ["Ga", 0.3333, 0.1667, 0.1102], ["Ga", 0.5, 0.5, 0.1102], ["Ga", 0.6667, 0.8333, 0.1102], ["Ga", 0.5, 0.0, 0.1102], ["Ga", 0.6667, 0.3333, 0.1102], ["Ga", 0.8333, 0.6667, 0.1102], ["Ga", 0.8333, 0.1667, 0.1102], ["N", 0.1667, 0.6667, 0.1238], ["N", 0.3333, 1.0, 0.1238], ["N", 0.1667, 0.1667, 0.1238], ["N", 0.3333, 0.5, 0.1238], ["N", 0.5, 0.8333, 0.1238], ["N", 0.5, 0.3333, 0.1238], ["N", 0.6667, 0.6667, 0.1238], ["N", 0.8333, 1.0, 0.1238], ["N", 0.6667, 0.1667, 0.1238], ["N", 0.8333, 0.5, 0.1238], ["N", 0.0, 0.8333, 0.1238], ["N", 1.0, 0.3333, 0.1238], ["Ga", 0.1667, 0.6667, 0.1653], ["Ga", 0.3333, 1.0, 0.1653], ["Ga", 0.1667, 0.1667, 0.1653], ["Ga", 0.3333, 0.5, 0.1653], ["Ga", 0.5, 0.8333, 0.1653], ["Ga", 0.5, 0.3333, 0.1653], ["Ga", 0.6667, 0.6667, 0.1653], ["Ga", 0.8333, 1.0, 0.1653], ["Ga", 0.6667, 0.1667, 0.1653], ["Ga", 0.8333, 0.5, 0.1653], ["Ga", 0.0, 0.8333, 0.1653], ["Ga", 1.0, 0.3333, 0.1653], ["N", 0.0, 0.5, 0.1789], ["N", 0.1667, 0.8333, 0.1789], ["N", 0.0, 0.0, 0.1789], ["N", 0.1667, 0.3333, 0.1789], ["N", 0.3333, 0.6667, 0.1789], ["N", 0.3333, 0.1667, 0.1789], ["N", 0.5, 0.5, 0.1789], ["N", 0.6667, 0.8333, 0.1789], ["N", 0.5, 0.0, 0.1789], ["N", 0.6667, 0.3333, 0.1789], ["N", 0.8333, 0.6667, 0.1789], ["N", 0.8333, 0.1667, 0.1789], ["Ga", 0.0, 0.5, 0.2204], ["Ga", 0.1667, 0.8333, 0.2204], ["Ga", 0.0, 0.0, 0.2204], ["Ga", 0.1667, 0.3333, 0.2204], ["Ga", 0.3333, 0.6667, 0.2204], ["Ga", 0.3333, 0.1667, 0.2204], ["Ga", 0.5, 0.5, 0.2204], ["Ga", 0.6667, 0.8333, 0.2204], ["Ga", 0.5, 0.0, 0.2204], ["Ga", 0.6667, 0.3333, 0.2204], ["Ga", 0.8333, 0.6667, 0.2204], ["Ga", 0.8333, 0.1667, 0.2204], ["N", 0.1667, 0.6667, 0.234], ["N", 0.3333, 1.0, 0.234], ["N", 0.1667, 0.1667, 0.234], ["N", 0.3333, 0.5, 0.234], ["N", 0.5, 0.8333, 0.234], ["N", 0.5, 0.3333, 0.234], ["N", 0.6667, 0.6667, 0.234], ["N", 0.8333, 1.0, 0.234], ["N", 0.6667, 0.1667, 0.234], ["N", 0.8333, 0.5, 0.234], ["N", 0.0, 0.8333, 0.234], ["N", 1.0, 0.3333, 0.234], ["H", 0.3333, 1.0, 0.2557], ["H", 0.1667, 0.1667, 0.2557], ["H", 0.3333, 0.5, 0.2557], ["H", 0.5, 0.8333, 0.2557], ["H", 0.6667, 0.6667, 0.2557], ["H", 0.6667, 0.1667, 0.2557], ["H", 0.8333, 0.5, 0.2557], ["H", 0.0, 0.8333, 0.2557], ["H", 1.0, 0.3333, 0.2557], ["O", 0.8613, 0.7238, 0.8738], ["Si", 0.5016, 0.3133, 0.869], ["Zr", 0.9011, 0.875, 0.6552], ["O", 0.801, 0.9027, 0.9096], ["O", 0.6422, 0.6985, 0.7735], ["O", 0.1873, 0.9342, 0.9654], ["O", 0.053, 0.5709, 0.8832], ["O", 0.1091, 0.9859, 0.8642], ["O", 0.1871, 0.3001, 0.8308], ["N", 0.6616, 0.9748, 0.8185], ["O", 0.3197, 0.9379, 0.916], ["O", 0.6219, 0.3187, 0.6382], ["Si", 0.9148, 0.1446, 0.7015], ["N", 0.7744, 0.5102, 0.6793], ["Zr", 0.3985, 0.7409, 0.7074], ["O", 0.5781, 0.3407, 0.8998], ["N", 0.9472, 0.0703, 0.8356], ["Si", 0.519, 0.9332, 0.8005], ["N", 0.4798, 0.9697, 0.9597], ["Si", 0.7531, 0.7542, 0.8917], ["Si", 0.249, 0.2327, 0.8075], ["O", 0.3176, 0.1366, 0.6357], ["N", 0.4245, 0.2798, 0.7999], ["Si", 0.0852, 0.6534, 0.7095], ["O", 0.8707, 0.1844, 0.7885], ["Zr", 0.9121, 0.6055, 0.9323], ["N", 0.5185, 0.5274, 0.9616], ["Si", 0.3824, 0.2963, 0.7649], ["Si", 0.9135, 0.5724, 0.6548], ["Si", 0.5735, 0.6062, 0.8414], ["O", 0.1271, 0.9715, 0.6762], ["Si", 0.8216, 0.0286, 0.8089], ["Si", 0.6714, 0.2963, 0.918], ["O", 0.1722, 0.5801, 0.8304], ["O", 0.6847, 0.2846, 0.8038], ["Si", 0.8527, 0.5351, 0.7575], ["O", 0.4919, 0.5725, 0.629], ["O", 0.6151, 0.0434, 0.6597], ["O", 0.4756, 0.6822, 0.7349], ["O", 0.8613, 0.6692, 0.7731], ["O", 0.0641, 0.197, 0.7158], ["Si", 0.9718, 0.3263, 0.6483], ["O", 0.4352, 0.6461, 0.6764], ["N", 0.8974, 0.6927, 0.6347], ["O", 0.6712, 0.629, 0.7221], ["O", 0.5067, 0.4311, 0.6731], ["N", 0.5336, 0.8448, 0.9164], ["N", 0.9827, 0.346, 0.8601], ["Si", 0.036, 0.5236, 0.8494], ["O", 0.9532, 0.5865, 0.7298], ["O", 0.3726, 0.9922, 0.6749], ["N", 0.8728, 0.9347, 0.7861], ["Si", 0.182, 0.9338, 0.9309], ["N", 0.7315, 0.6679, 0.8227], ["O", 0.9151, 0.783, 0.6967], ["Si", 0.1861, 0.116, 0.885], ["Si", 0.0462, 0.2345, 0.8514], ["N", 0.813, 0.6391, 0.9647], ["O", 0.4607, 0.0455, 0.8014], ["Si", 0.6788, 0.6468, 0.9515], ["O", 0.844, 0.1727, 0.6316], ["O", 0.7137, 0.6394, 0.9177], ["O", 0.0474, 0.7885, 0.9206], ["Si", 0.5329, 0.0736, 0.6853], ["O", 0.4521, 0.4505, 0.7514], ["Si", 0.6292, 0.11, 0.9475], ["O", 0.8974, 0.4342, 0.7741], ["Si", 0.7888, 0.7535, 0.7901], ["N", 0.7627, 0.0742, 0.952], ["N", 0.8113, 0.0655, 0.7306], ["N", 0.1612, 0.0653, 0.9184], ["O", 0.0481, 0.6392, 0.6762], ["O", 0.8352, 0.4013, 0.9071], ["O", 0.6896, 0.8034, 0.959], ["Si", 0.6002, 0.2729, 0.7336], ["O", 0.6972, 0.4346, 0.7436], ["O", 0.3363, 0.234, 0.8744], ["O", 0.0632, 0.973, 0.7352], ["Si", 0.3718, 0.4866, 0.9436], ["Si", 0.6977, 0.9169, 0.9337], ["Si", 0.6164, 0.3684, 0.6703], ["Si", 0.5192, 0.2026, 0.8132], ["O", 0.2023, 0.6114, 0.7144], ["N", 0.9383, 0.4523, 0.6357], ["O", 0.0918, 0.1988, 0.883], ["N", 0.2573, 0.5108, 0.9667], ["O", 0.5602, 0.4616, 0.8544], ["N", 0.0155, 0.5461, 0.9593], ["Si", 0.785, 0.2696, 0.7808], ["Si", 0.75, 0.0275, 0.6516], ["O", 0.6891, 0.6947, 0.6701], ["N", 0.5878, 0.2403, 0.6959], ["N", 0.0784, 0.3943, 0.9214], ["N", 0.679, 0.1953, 0.7505], ["O", 0.9901, 0.8207, 0.8243], ["Zr", 0.0077, 0.0998, 0.7548], ["Si", 0.4745, 0.7062, 0.8917], ["O", 0.0138, 0.0071, 0.6278], ["O", 0.1672, 0.8228, 0.7152], ["O", 0.4038, 0.5647, 0.9127], ["O", 0.178, 0.0672, 0.8134], ["Si", 0.9864, 0.4085, 0.895], ["Si", 0.0777, 0.8984, 0.7085], ["Si", 0.1501, 0.5383, 0.9441], ["O", 0.7101, 0.8906, 0.6319], ["O", 0.1162, 0.3476, 0.6346], ["Si", 0.6545, 0.0351, 0.7418], ["O", 0.9195, 0.5634, 0.8378], ["N", 0.6636, 0.28, 0.9548], ["O", 0.9334, 0.2835, 0.6815], ["Si", 0.5609, 0.61, 0.747], ["O", 0.2648, 0.6999, 0.934], ["O", 0.552, 0.9237, 0.7652], ["Si", 0.7597, 0.6409, 0.695], ["Si", 0.2564, 0.9942, 0.6536], ["Zr", 0.0838, 0.1955, 0.9317], ["O", 0.2097, 0.8613, 0.6333], ["O", 0.6267, 0.1347, 0.9124], ["Si", 0.5226, 0.5799, 0.6621], ["O", 0.5252, 0.2122, 0.8477], ["O", 0.2828, 0.3195, 0.94], ["O", 0.5369, 0.9757, 0.7122], ["O", 0.439, 0.2185, 0.7431], ["N", 0.4332, 0.5834, 0.8245], ["Si", 0.3958, 0.8604, 0.9317], ["Si", 0.3462, 0.6638, 0.8334], ["Si", 0.044, 0.9814, 0.8331], ["O", 0.3833, 0.7904, 0.811], ["N", 0.8516, 0.0174, 0.6759], ["Si", 0.8723, 0.682, 0.8407], ["N", 0.6097, 0.7113, 0.8725], ["O", 0.3676, 0.7073, 0.8682], ["O", 0.0145, 0.098, 0.9668], ["N", 0.2096, 0.2418, 0.7721]]}, "structure_after_r2scan": {"lattice_angstrom": [[9.567, 5.524, 0.0], [-9.567, 5.524, 0.0], [0.0, 0.0, 47.127]], "sites_fractional": [["Ga", 0.9881, 0.496, 0.5976], ["Ga", 0.1627, 0.8373, 0.597], ["Ga", 0.0027, 0.0049, 0.5909], ["Ga", 0.1571, 0.3341, 0.5975], ["Ga", 0.3283, 0.6637, 0.5909], ["Ga", 0.329, 0.1693, 0.5977], ["Ga", 0.5009, 0.5085, 0.5951], ["Ga", 0.6712, 0.8384, 0.5949], ["Ga", 0.4953, 0.0027, 0.59], ["Ga", 0.6617, 0.339, 0.6002], ["Ga", 0.8428, 0.6722, 0.5976], ["Ga", 0.8336, 0.169, 0.5921], ["N", 0.161, 0.6665, 0.5838], ["N", 0.3309, 0.004, 0.5813], ["N", 0.1706, 0.1775, 0.5816], ["N", 0.327, 0.4977, 0.5817], ["N", 0.498, 0.834, 0.5828], ["N", 0.4968, 0.337, 0.5839], ["N", 0.6731, 0.6733, 0.5823], ["N", 0.8322, 0.0037, 0.5795], ["N", 0.6633, 0.1714, 0.5833], ["N", 0.8254, 0.4984, 0.5824], ["N", 0.0033, 0.8368, 0.58], ["N", 0.9965, 0.3373, 0.5807], ["Ga", 0.1635, 0.6663, 0.5408], ["Ga", 0.3308, 0.0006, 0.5399], ["Ga", 0.1685, 0.1695, 0.5404], ["Ga", 0.3319, 0.4975, 0.54], ["Ga", 0.5009, 0.8331, 0.5394], ["Ga", 0.4998, 0.3334, 0.5416], ["Ga", 0.6691, 0.6675, 0.5408], ["Ga", 0.8335, 0.0004, 0.539], ["Ga", 0.6676, 0.1699, 0.5402], ["Ga", 0.8317, 0.4997, 0.5413], ["Ga", 0.9998, 0.8325, 0.5398], ["Ga", 0.001, 0.335, 0.5401], ["N", 0.0, 0.5, 0.5267], ["N", 0.1667, 0.8333, 0.5267], ["N", 0.0, 0.0, 0.5267], ["N", 0.1667, 0.3333, 0.5267], ["N", 0.3333, 0.6667, 0.5267], ["N", 0.3333, 0.1667, 0.5267], ["N", 0.5, 0.5, 0.5267], ["N", 0.6667, 0.8333, 0.5267], ["N", 0.5, 0.0, 0.5267], ["N", 0.6667, 0.3333, 0.5267], ["N", 0.8333, 0.6667, 0.5267], ["N", 0.8333, 0.1667, 0.5267], ["Ga", 0.0, 0.5, 0.4851], ["Ga", 0.1667, 0.8333, 0.4851], ["Ga", 0.0, 0.0, 0.4851], ["Ga", 0.1667, 0.3333, 0.4851], ["Ga", 0.3333, 0.6667, 0.4851], ["Ga", 0.3333, 0.1667, 0.4851], ["Ga", 0.5, 0.5, 0.4851], ["Ga", 0.6667, 0.8333, 0.4851], ["Ga", 0.5, 0.0, 0.4851], ["Ga", 0.6667, 0.3333, 0.4851], ["Ga", 0.8333, 0.6667, 0.4851], ["Ga", 0.8333, 0.1667, 0.4851], ["N", 0.1667, 0.6667, 0.4716], ["N", 0.3333, 1.0, 0.4716], ["N", 0.1667, 0.1667, 0.4716], ["N", 0.3333, 0.5, 0.4716], ["N", 0.5, 0.8333, 0.4716], ["N", 0.5, 0.3333, 0.4716], ["N", 0.6667, 0.6667, 0.4716], ["N", 0.8333, 1.0, 0.4716], ["N", 0.6667, 0.1667, 0.4716], ["N", 0.8333, 0.5, 0.4716], ["N", 0.0, 0.8333, 0.4716], ["N", 1.0, 0.3333, 0.4716], ["Ga", 0.1667, 0.6667, 0.43], ["Ga", 0.3333, 1.0, 0.43], ["Ga", 0.1667, 0.1667, 0.43], ["Ga", 0.3333, 0.5, 0.43], ["Ga", 0.5, 0.8333, 0.43], ["Ga", 0.5, 0.3333, 0.43], ["Ga", 0.6667, 0.6667, 0.43], ["Ga", 0.8333, 1.0, 0.43], ["Ga", 0.6667, 0.1667, 0.43], ["Ga", 0.8333, 0.5, 0.43], ["Ga", 0.0, 0.8333, 0.43], ["Ga", 1.0, 0.3333, 0.43], ["N", 0.0, 0.5, 0.4165], ["N", 0.1667, 0.8333, 0.4165], ["N", 0.0, 0.0, 0.4165], ["N", 0.1667, 0.3333, 0.4165], ["N", 0.3333, 0.6667, 0.4165], ["N", 0.3333, 0.1667, 0.4165], ["N", 0.5, 0.5, 0.4165], ["N", 0.6667, 0.8333, 0.4165], ["N", 0.5, 0.0, 0.4165], ["N", 0.6667, 0.3333, 0.4165], ["N", 0.8333, 0.6667, 0.4165], ["N", 0.8333, 0.1667, 0.4165], ["Ga", 0.0, 0.5, 0.3749], ["Ga", 0.1667, 0.8333, 0.3749], ["Ga", 0.0, 0.0, 0.3749], ["Ga", 0.1667, 0.3333, 0.3749], ["Ga", 0.3333, 0.6667, 0.3749], ["Ga", 0.3333, 0.1667, 0.3749], ["Ga", 0.5, 0.5, 0.3749], ["Ga", 0.6667, 0.8333, 0.3749], ["Ga", 0.5, 0.0, 0.3749], ["Ga", 0.6667, 0.3333, 0.3749], ["Ga", 0.8333, 0.6667, 0.3749], ["Ga", 0.8333, 0.1667, 0.3749], ["N", 0.1667, 0.6667, 0.3613], ["N", 0.3333, 1.0, 0.3613], ["N", 0.1667, 0.1667, 0.3613], ["N", 0.3333, 0.5, 0.3613], ["N", 0.5, 0.8333, 0.3613], ["N", 0.5, 0.3333, 0.3613], ["N", 0.6667, 0.6667, 0.3613], ["N", 0.8333, 1.0, 0.3613], ["N", 0.6667, 0.1667, 0.3613], ["N", 0.8333, 0.5, 0.3613], ["N", 0.0, 0.8333, 0.3613], ["N", 1.0, 0.3333, 0.3613], ["H", 0.3333, 1.0, 0.3397], ["H", 0.1667, 0.1667, 0.3397], ["H", 0.3333, 0.5, 0.3397], ["H", 0.5, 0.8333, 0.3397], ["H", 0.6667, 0.6667, 0.3397], ["H", 0.6667, 0.1667, 0.3397], ["H", 0.8333, 0.5, 0.3397], ["H", 0.0, 0.8333, 0.3397], ["H", 1.0, 0.3333, 0.3397], ["Ga", 0.9994, 0.506, 0.9981], ["Ga", 0.1709, 0.8429, 0.0004], ["Ga", 0.0102, 0.0131, 0.0006], ["Ga", 0.1622, 0.3257, 0.0005], ["Ga", 0.3267, 0.6483, 0.9999], ["Ga", 0.3293, 0.1493, 0.001], ["Ga", 0.4992, 0.4945, 0.0006], ["Ga", 0.6678, 0.8259, 0.0017], ["Ga", 0.4977, 0.9888, 0.0002], ["Ga", 0.6704, 0.3286, 0.9957], ["Ga", 0.8347, 0.6622, 0.0031], ["Ga", 0.8355, 0.1525, 0.9941], ["N", 0.1701, 0.6716, 0.0131], ["N", 0.3397, 0.9947, 0.0161], ["N", 0.1771, 0.1672, 0.0156], ["N", 0.332, 0.4873, 0.0156], ["N", 0.4973, 0.8201, 0.0126], ["N", 0.5002, 0.3237, 0.0108], ["N", 0.6658, 0.6616, 0.0155], ["N", 0.8339, 0.9942, 0.0131], ["N", 0.6703, 0.1599, 0.0113], ["N", 0.8307, 0.4919, 0.014], ["N", 0.0022, 0.8379, 0.0131], ["N", 0.9954, 0.3322, 0.011], ["Ga", 0.1671, 0.6674, 0.0545], ["Ga", 0.3344, 0.9995, 0.0563], ["Ga", 0.1686, 0.1676, 0.0561], ["Ga", 0.3333, 0.4982, 0.0558], ["Ga", 0.499, 0.8313, 0.0547], ["Ga", 0.5007, 0.3318, 0.0538], ["Ga", 0.6661, 0.6661, 0.0559], ["Ga", 0.8333, 0.0005, 0.0548], ["Ga", 0.6682, 0.1666, 0.0532], ["Ga", 0.8326, 0.4973, 0.0549], ["Ga", 0.0006, 0.8345, 0.055], ["Ga", 0.998, 0.333, 0.0535], ["N", 0.0, 0.5, 0.0687], ["N", 0.1667, 0.8333, 0.0687], ["N", 0.0, 0.0, 0.0687], ["N", 0.1667, 0.3333, 0.0687], ["N", 0.3333, 0.6667, 0.0687], ["N", 0.3333, 0.1667, 0.0687], ["N", 0.5, 0.5, 0.0687], ["N", 0.6667, 0.8333, 0.0687], ["N", 0.5, 0.0, 0.0687], ["N", 0.6667, 0.3333, 0.0687], ["N", 0.8333, 0.6667, 0.0687], ["N", 0.8333, 0.1667, 0.0687], ["Ga", 0.0, 0.5, 0.1102], ["Ga", 0.1667, 0.8333, 0.1102], ["Ga", 0.0, 0.0, 0.1102], ["Ga", 0.1667, 0.3333, 0.1102], ["Ga", 0.3333, 0.6667, 0.1102], ["Ga", 0.3333, 0.1667, 0.1102], ["Ga", 0.5, 0.5, 0.1102], ["Ga", 0.6667, 0.8333, 0.1102], ["Ga", 0.5, 0.0, 0.1102], ["Ga", 0.6667, 0.3333, 0.1102], ["Ga", 0.8333, 0.6667, 0.1102], ["Ga", 0.8333, 0.1667, 0.1102], ["N", 0.1667, 0.6667, 0.1238], ["N", 0.3333, 1.0, 0.1238], ["N", 0.1667, 0.1667, 0.1238], ["N", 0.3333, 0.5, 0.1238], ["N", 0.5, 0.8333, 0.1238], ["N", 0.5, 0.3333, 0.1238], ["N", 0.6667, 0.6667, 0.1238], ["N", 0.8333, 1.0, 0.1238], ["N", 0.6667, 0.1667, 0.1238], ["N", 0.8333, 0.5, 0.1238], ["N", 0.0, 0.8333, 0.1238], ["N", 1.0, 0.3333, 0.1238], ["Ga", 0.1667, 0.6667, 0.1653], ["Ga", 0.3333, 1.0, 0.1653], ["Ga", 0.1667, 0.1667, 0.1653], ["Ga", 0.3333, 0.5, 0.1653], ["Ga", 0.5, 0.8333, 0.1653], ["Ga", 0.5, 0.3333, 0.1653], ["Ga", 0.6667, 0.6667, 0.1653], ["Ga", 0.8333, 1.0, 0.1653], ["Ga", 0.6667, 0.1667, 0.1653], ["Ga", 0.8333, 0.5, 0.1653], ["Ga", 0.0, 0.8333, 0.1653], ["Ga", 1.0, 0.3333, 0.1653], ["N", 0.0, 0.5, 0.1789], ["N", 0.1667, 0.8333, 0.1789], ["N", 0.0, 0.0, 0.1789], ["N", 0.1667, 0.3333, 0.1789], ["N", 0.3333, 0.6667, 0.1789], ["N", 0.3333, 0.1667, 0.1789], ["N", 0.5, 0.5, 0.1789], ["N", 0.6667, 0.8333, 0.1789], ["N", 0.5, 0.0, 0.1789], ["N", 0.6667, 0.3333, 0.1789], ["N", 0.8333, 0.6667, 0.1789], ["N", 0.8333, 0.1667, 0.1789], ["Ga", 0.0, 0.5, 0.2204], ["Ga", 0.1667, 0.8333, 0.2204], ["Ga", 0.0, 0.0, 0.2204], ["Ga", 0.1667, 0.3333, 0.2204], ["Ga", 0.3333, 0.6667, 0.2204], ["Ga", 0.3333, 0.1667, 0.2204], ["Ga", 0.5, 0.5, 0.2204], ["Ga", 0.6667, 0.8333, 0.2204], ["Ga", 0.5, 0.0, 0.2204], ["Ga", 0.6667, 0.3333, 0.2204], ["Ga", 0.8333, 0.6667, 0.2204], ["Ga", 0.8333, 0.1667, 0.2204], ["N", 0.1667, 0.6667, 0.234], ["N", 0.3333, 1.0, 0.234], ["N", 0.1667, 0.1667, 0.234], ["N", 0.3333, 0.5, 0.234], ["N", 0.5, 0.8333, 0.234], ["N", 0.5, 0.3333, 0.234], ["N", 0.6667, 0.6667, 0.234], ["N", 0.8333, 1.0, 0.234], ["N", 0.6667, 0.1667, 0.234], ["N", 0.8333, 0.5, 0.234], ["N", 0.0, 0.8333, 0.234], ["N", 1.0, 0.3333, 0.234], ["H", 0.3333, 1.0, 0.2557], ["H", 0.1667, 0.1667, 0.2557], ["H", 0.3333, 0.5, 0.2557], ["H", 0.5, 0.8333, 0.2557], ["H", 0.6667, 0.6667, 0.2557], ["H", 0.6667, 0.1667, 0.2557], ["H", 0.8333, 0.5, 0.2557], ["H", 0.0, 0.8333, 0.2557], ["H", 1.0, 0.3333, 0.2557], ["O", 0.8655, 0.739, 0.8749], ["Si", 0.502, 0.3312, 0.8703], ["Zr", 0.9018, 0.8806, 0.6561], ["O", 0.804, 0.9163, 0.9105], ["O", 0.6405, 0.7076, 0.7743], ["O", 0.2101, 0.994, 0.9697], ["O", 0.0528, 0.5944, 0.8837], ["O", 0.1018, 0.0023, 0.867], ["O", 0.1917, 0.3216, 0.8314], ["N", 0.6641, 0.9901, 0.8205], ["O", 0.328, 0.9763, 0.9189], ["O", 0.6248, 0.3254, 0.6388], ["Si", 0.9147, 0.1492, 0.7022], ["N", 0.7763, 0.5172, 0.6802], ["Zr", 0.3988, 0.7516, 0.707], ["O", 0.5783, 0.3533, 0.9012], ["N", 0.9504, 0.0907, 0.8364], ["Si", 0.5242, 0.9531, 0.8017], ["N", 0.4848, 0.9854, 0.9605], ["Si", 0.7555, 0.7705, 0.8918], ["Si", 0.2534, 0.2515, 0.8083], ["O", 0.3186, 0.143, 0.6361], ["N", 0.4291, 0.3006, 0.8004], ["Si", 0.0884, 0.6623, 0.7107], ["O", 0.8713, 0.1995, 0.7895], ["Zr", 0.921, 0.6316, 0.9323], ["N", 0.5181, 0.5401, 0.9615], ["Si", 0.383, 0.3109, 0.7653], ["Si", 0.9159, 0.5775, 0.6558], ["Si", 0.5743, 0.6247, 0.8421], ["O", 0.1281, 0.9796, 0.6768], ["Si", 0.8228, 0.0448, 0.8097], ["Si", 0.6747, 0.3118, 0.9189], ["O", 0.1754, 0.6025, 0.8313], ["O", 0.6902, 0.3054, 0.8046], ["Si", 0.8544, 0.5491, 0.7585], ["O", 0.4935, 0.5781, 0.6295], ["O", 0.6156, 0.0492, 0.6608], ["O", 0.4839, 0.7039, 0.7347], ["O", 0.8617, 0.6817, 0.7746], ["O", 0.0653, 0.1999, 0.7158], ["Si", 0.9734, 0.3299, 0.6489], ["O", 0.4345, 0.6499, 0.677], ["N", 0.9013, 0.6983, 0.6354], ["O", 0.6738, 0.6404, 0.7228], ["O", 0.5083, 0.4374, 0.6739], ["N", 0.536, 0.8652, 0.9168], ["N", 0.9872, 0.3694, 0.8607], ["Si", 0.0381, 0.5451, 0.8497], ["O", 0.9557, 0.6027, 0.7308], ["O", 0.374, 0.0005, 0.6756], ["N", 0.874, 0.9484, 0.7873], ["Si", 0.1937, 0.9754, 0.9342], ["N", 0.7331, 0.6851, 0.8237], ["O", 0.917, 0.791, 0.6971], ["Si", 0.1832, 0.1368, 0.8864], ["Si", 0.0496, 0.2563, 0.8513], ["N", 0.8096, 0.6442, 0.9646], ["O", 0.4683, 0.0675, 0.8025], ["Si", 0.6782, 0.6564, 0.9512], ["O", 0.8444, 0.1765, 0.6323], ["O", 0.7165, 0.655, 0.9176], ["O", 0.0584, 0.8238, 0.9288], ["Si", 0.5341, 0.0823, 0.6863], ["O", 0.4478, 0.4648, 0.7513], ["Si", 0.6362, 0.1245, 0.9479], ["O", 0.901, 0.4492, 0.7747], ["Si", 0.7881, 0.767, 0.7906], ["N", 0.7674, 0.0848, 0.9528], ["N", 0.8127, 0.076, 0.7315], ["N", 0.1558, 0.092, 0.9204], ["O", 0.0502, 0.6434, 0.6774], ["O", 0.8381, 0.4206, 0.9083], ["O", 0.6905, 0.8139, 0.9592], ["Si", 0.6019, 0.2851, 0.7344], ["O", 0.699, 0.447, 0.7446], ["O", 0.3367, 0.2484, 0.8764], ["O", 0.0633, 0.9774, 0.7363], ["Si", 0.3756, 0.5123, 0.9431], ["Si", 0.6992, 0.9297, 0.9339], ["Si", 0.6188, 0.3758, 0.6709], ["Si", 0.5243, 0.2244, 0.8138], ["O", 0.2053, 0.6203, 0.7165], ["N", 0.9413, 0.4574, 0.6367], ["O", 0.0935, 0.2236, 0.8837], ["N", 0.2702, 0.5482, 0.9649], ["O", 0.5585, 0.4822, 0.8572], ["N", 0.0219, 0.5711, 0.96], ["Si", 0.787, 0.2849, 0.7815], ["Si", 0.7493, 0.0319, 0.6524], ["O", 0.6901, 0.7001, 0.6706], ["N", 0.5893, 0.2491, 0.6967], ["N", 0.082, 0.4208, 0.9215], ["N", 0.6808, 0.208, 0.7514], ["O", 0.9949, 0.8413, 0.8259], ["Zr", 0.0098, 0.1081, 0.7554], ["Si", 0.4792, 0.7301, 0.8913], ["O", 0.0146, 0.0124, 0.6285], ["O", 0.1713, 0.8327, 0.7153], ["O", 0.41, 0.5891, 0.9122], ["O", 0.1882, 0.0896, 0.8173], ["Si", 0.9878, 0.4314, 0.8949], ["Si", 0.0796, 0.9067, 0.7092], ["Si", 0.158, 0.5688, 0.9435], ["O", 0.7077, 0.8952, 0.6325], ["O", 0.1168, 0.3496, 0.635], ["Si", 0.6568, 0.0474, 0.7428], ["O", 0.92, 0.5813, 0.8382], ["N", 0.669, 0.2923, 0.9557], ["O", 0.9341, 0.2873, 0.6819], ["Si", 0.5615, 0.6234, 0.7471], ["O", 0.2613, 0.7294, 0.9316], ["O", 0.5571, 0.9398, 0.7667], ["Si", 0.7611, 0.6478, 0.6958], ["Si", 0.2573, 0.0014, 0.6543], ["Zr", 0.0853, 0.2299, 0.9322], ["O", 0.2116, 0.8675, 0.6342], ["O", 0.6353, 0.1515, 0.9131], ["Si", 0.5232, 0.5853, 0.6627], ["O", 0.5287, 0.2348, 0.8484], ["O", 0.2828, 0.3452, 0.9397], ["O", 0.5375, 0.9861, 0.7133], ["O", 0.4411, 0.2334, 0.7438], ["N", 0.4332, 0.6023, 0.8262], ["Si", 0.3993, 0.8856, 0.9313], ["Si", 0.3493, 0.6865, 0.8339], ["Si", 0.0469, 0.0015, 0.8349], ["O", 0.3847, 0.8127, 0.8118], ["N", 0.8493, 0.0194, 0.6769], ["Si", 0.8749, 0.701, 0.8412], ["N", 0.6148, 0.7346, 0.8728], ["O", 0.3708, 0.7327, 0.8686], ["O", 0.0363, 0.1664, 0.9725], ["N", 0.2095, 0.2512, 0.7731]]}, "definitions": "The barrier for holes is the channel's valence edge less the insulator's, and that for electrons is the insulator's conduction edge less the channel's. By our own rule, the glass's valence edge passes over one filled level for every 20 anions, which in oxides usually puts it 0.2 to 0.7 eV under the highest, and with nitrogen can put it further. Its conduction edge passes over up to as many empty levels that are spread over fewer than ten atoms.", "notes_on_the_results": {"why_null": "Most of this design's stacks have no gap, so charge can cross their interfaces and pin the line-up. The mean barriers are left null, as are those of each stack with no gap."}, "run_times": ["r²SCAN and HSE06 on the channel's crystal (4 atoms): 11 s on 16 vCPUs (Intel Xeon).", "melt, quench and vibrations of the glass with PET-MAD, 6 runs (115 atoms): 2,120 to 2,953 s each on 4 vCPUs (AMD EPYC).", "r²SCAN relaxation of the glass in the DFT code, 5 runs (115 atoms): 186 to 619 s each on 16 vCPUs (Intel Xeon).", "levels of the glass in the DFT code, once with HSE06 and twice with dielectric-dependent PBE0, 5 runs (115 atoms): 243 to 343 s each on 16 vCPUs (Intel Xeon).", "r²SCAN relaxation of the glass in the DFT code, with no result: 742 s on 16 vCPUs (Intel Xeon).", "melt and quench of the insulator on the channel with PET-MAD, 10 runs (302 atoms): 1,487 to 3,063 s each on 16 vCPUs (AMD EPYC).", "r²SCAN relaxation of the stack in the DFT code, 10 runs (392 atoms): 412 to 1,457 s each on 16 vCPUs (Intel Xeon)."]}